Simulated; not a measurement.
{"formula": "LaYCo2Sn2C", "space_group": "Cm", "property": "electric field gradients and quadrupole couplings", "method": {"name": "r²SCAN", "program": "dft", "known_error": "In our tests on 74 crystals, 83 quadrupole couplings of various elements lay typically 10% from the measured ones, and within 25% four times in five, though small ones can be far off."}, "notes": ["The gradients are for atoms at rest. Vzz is the tensor's principal value of largest size. A coupling is the size of eQVzz/h, for the isotope's tabulated quadrupole moment Q (Stone, IAEA, INDC(NDS)-0833, 2021). A site's number counts its element's sites in the structure's order.", "Spin–orbit coupling is left out, which can move the gradients at and beside Sn. In our tests it moved some heavy elements' by next to nothing, and Bi's in Bi₂Se₃ by over half.", "The remaining notes are on the crystal's structure and ground state.", "r²SCAN puts the magnetic metals Cr, Fe and Co too low in energy beside many of their compounds, so one that has been made can seem unstable, most of all where that element is among its competing phases."], "caution": "Some of these results are doubtful; see the notes after them.", "structure": {"cell": {"a": 10.969, "b": 4.276, "c": 7.277, "beta": 126.28}, "sites": [["La", "2a", 0, 0, 0], ["Y", "2a", 0.1148, 0, 0.6538], ["Co", "2a", 0.3804, 0, 0.5858], ["Co", "2a", 0.7429, 0, 0.0695], ["Sn", "2a", 0.3888, 0, 0.2364], ["Sn", "2a", 0.7319, 0, 0.4271], ["C", "2a", 0.565, 0, 0.8205]], "relaxed_in": "r²SCAN", "starting_structure": "a calculated one from the Open Quantum Materials Database"}, "values": {"sites": {"La": {"Vzz_1e21_V_per_m2": 4.73, "asymmetry": 0.84, "isotope": "139La", "quadrupole_coupling_size_MHz": 23.6, "highest_NQR_line_MHz": 4.67}, "Y": {"Vzz_1e21_V_per_m2": 3.7, "asymmetry": 0.53}, "Co1": {"Vzz_1e21_V_per_m2": 3.49, "asymmetry": 0.36, "Vzz_axis": "towards a neighbouring C", "isotope": "59Co", "quadrupole_coupling_size_MHz": 35.5, "highest_NQR_line_MHz": 7.5}, "Co2": {"Vzz_1e21_V_per_m2": 5.32, "asymmetry": 0.2, "Vzz_axis": "at 18° to its shortest bond (to C)", "isotope": "59Co", "quadrupole_coupling_size_MHz": 54.0, "highest_NQR_line_MHz": 11.5}, "Sn1": {"Vzz_1e21_V_per_m2": -14.3, "asymmetry": 0.97}, "Sn2": {"Vzz_1e21_V_per_m2": 16.3, "asymmetry": 0.69}, "C": {"Vzz_1e21_V_per_m2": -3.63, "asymmetry": 0.16}}}, "ground_state": {"method": "r²SCAN", "program": "dft", "energy_above_hull_meV_per_atom": 78, "magnetic_order": "none"}, "notes_on_the_results": {"notes": ["By Löwdin's projections, Co1's d orbitals hold 7.93 electrons, and dxy + dx²−y² − (dxz + dyz)/2 − dz² is +0.36, with z along the axis of Vzz; Co2's d orbitals hold 7.92 electrons, and dxy + dx²−y² − (dxz + dyz)/2 − dz² is +0.37, with z along the axis of Vzz. These counts move charge from anions to cations, so they compare only between sites with like neighbours, and to about 0.03 electron. A positive imbalance makes Vzz more positive, but uneven p orbitals, which aren't counted, often outweigh it.", "At La, Y, Sn1, Sn2 and C, a coarser mesh of k-points may change the gradient by up to a quarter, or by 0.04 × 10²¹ V/m² where it is small.", "Where the asymmetry is near 1, Vzz's sign and axis say little."]}, "run_times": {"this_property": ["r²SCAN single point with electric field gradients, 2 runs (7 atoms): 28 s (1,350 k-points) and 82 s (3,200 k-points) on 16 vCPUs (AMD EPYC).", "r²SCAN single point (7 atoms, 672 k-points): 20 s on 16 vCPUs (AMD EPYC).", "Together these used 35 vCPU-minutes."]}}